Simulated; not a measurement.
{"formula": "NbFe3B2", "space_group": "Cmmm", "property": "Bader charges", "method": {"name": "r²SCAN, with Bader's analysis of the density", "program": "our DFT code", "known_error": "In our tests on over 100 crystals, our DFT code's and VASP's mean charges of an element differed by 0.01 e in the median, and by about 0.3 e at most, in perchlorates, where our DFT code's match a calculation with all the electrons."}, "notes": ["Sites are numbered by element in the order of the structure's list, and are given only where an element's atoms differ by 0.05 e or more.", "A Bader charge is not an oxidation state: in a salt it's usually smaller, and in an alloy it also counts how the atoms share the space.", "Our own script averages the atoms' charges, and gives any maximum of the density on a bond between two like atoms of a non-metal or metalloid to those atoms.", "Electrons between the atoms, as in an electride, count as an atom's unless the density has a maximum there.", "The remaining notes are on the crystal's structure and ground state.", "r²SCAN puts the magnetic metals Cr, Fe and Co too low in energy beside many of their compounds, so one that has been made can seem unstable, most of all where that element is among its competing phases.", "r²SCAN can give a metal moments that are too large, or that the real one lacks, and can choose the wrong order."], "caution": "The crystal's structure or ground state is in some doubt; see the notes after the results.", "structure": {"cell": {"a": 4.717, "b": 8.854, "c": 2.936}, "sites": [["Nb", "2a", 0, 0, 0], ["Fe", "2c", 0.5, 0, 0.5], ["Fe", "4f", 0.25, 0.25, 0.5], ["B", "4i", 0, 0.3448, 0]], "relaxed_in": "r²SCAN", "starting_structure": "a calculated one from the Alexandria database"}, "values": {"mean_charges_e": {"Nb": 1.24, "Fe": 0.03, "B": -0.66}, "charges_of_unlike_sites_e": {"Fe1": -0.08, "Fe2": 0.08}, "mean_basin_volumes_Å3": {"Nb": 13.6, "Fe": 10.3, "B": 8.3}}, "ground_state": {"method": "r²SCAN", "program": "our DFT code", "energy_above_hull_meV_per_atom": 242, "magnetic_order": "ferrimagnetic"}, "notes_on_the_results": {"notes": ["The remaining notes are on the crystal's structure and ground state.", "The crystal's relaxation began in space group P6/mmm with 6 atoms in the primitive cell, and didn't keep that symmetry.", "Against the structure on which the magnetic orders were first compared, the lowest one's relaxation strains the crystal by up to 5.6% and shifts atoms by up to 0.10 Å."]}, "run_times": {"this_property": ["Our DFT code, r²SCAN single point with Bader charges (6 atoms, 1,800 k-points, spin-polarised): 36 s on 16 vCPUs (Intel Xeon)."]}}